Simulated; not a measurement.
{"formula": "Rb2CaGeI6", "space_group": "Fm-3m", "property": "refractive index and optical absorption", "method": {"name": "r²SCAN+rVV10 by independent particles, moved to HSE06's gap, without excitons, local fields, phonons or spin–orbit coupling", "program": "dft", "known_error": "In our tests on 54 crystals with direct gaps over 1.2 eV, it missed the refractive index measured below the gap by 3% on average, while Abbe numbers were about a quarter too high, and absorption near the edge was often only half the measured."}, "notes": ["The onsets share the error of HSE06's gap. In our tests on 31 oxides and halides of Zn, Cd, Ga, In, Ge, Sn or Sb, HSE06's gap was nearly always narrower than the measured one, by 0.55 eV on average.", "The remaining notes are on the crystal's structure and ground state.", "The gap of a halide in r²SCAN+rVV10 is typically 25 to 35% too narrow, by our tests.", "With spin–orbit coupling a gap in r²SCAN+rVV10 is usually too narrow, so it needn't be nearer the real one than the gap without."], "caution": "Some of these results are doubtful; see the notes after them.", "values": {"refractive_index_at_long_wavelengths": 2.09, "electronic_permittivity": 4.36, "refractive_index_at_589_nm": 2.22, "abbe_number": 11, "onset_of_direct_absorption_at_1_per_μm_eV": 3.38, "onset_above_band_gap_eV": 0.01, "onset_of_direct_absorption_at_10_per_μm_eV": 3.61, "direct_absorption_at_589_nm_per_μm": 0, "efficiency_of_an_ideal_solar_cell_0.5_μm_thick_by_direct_absorption_percent": 1.8}, "structure": {"cell": {"a": 11.983}, "sites": [["Rb", "8c", 0.25, 0.25, 0.25], ["Ca", "4a", 0, 0, 0], ["Ge", "4b", 0.5, 0.5, 0.5], ["I", "24e", 0.2545, 0, 0]], "relaxed_in": "r²SCAN+rVV10", "starting_structure": "a calculated one from the Alexandria database"}, "ground_state": {"method": "r²SCAN+rVV10", "program": "dft", "energy_above_hull_meV_per_atom": 80, "magnetic_order": "none"}, "notes_on_the_results": {"notes": ["Every transition is moved up by 0.41 eV, which makes the least direct gap 3.38 eV, as in HSE06. That is also its band gap.", "The transition across r²SCAN+rVV10's least direct gap, at L, is allowed: its Kane energy 2|p|²/m is 2.12 eV, as a mean over polarisations.", "Up to 10 eV, the mean ε₂, smoothed by 0.1 eV, has peaks of 7.0 at 4.2 eV, 8.4 at 5.5 eV, 5.7 at 7.2 eV and 3.4 at 8.5 eV.", "Spin–orbit coupling, which is left out, narrows the least direct gap by 0.19 eV, and may move the onsets by as much."]}, "run_times": {"this_property": ["HSE06 single point with band energies, 2 runs (10 atoms, 3×3×3 k-mesh): 19 s (bands at 3 k-points) and 20 s (bands at 1 k-point) on 16 vCPUs (Intel Xeon).", "r²SCAN+rVV10 single point with independent-particle optics (10 atoms, 4×4×4 k-mesh, 149 bands, k·p interpolation between the k-points): 46 s on 4 vCPUs (Intel Xeon).", "r²SCAN+rVV10 single point with independent-particle optics (10 atoms, 4×4×4 k-mesh, 1 k-point for the optics, 33 empty bands): 49 s on 4 vCPUs (Intel Xeon).", "Together these used 17 vCPU-minutes."]}}